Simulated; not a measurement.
{"material": "amorphous Si₄₆N₃₃H₂₁ at 2.543 g/cm³", "nominal_atomic_percent": {"H": 21.0, "N": 33.0, "Si": 46.0}, "how_its_cells_were_made": "Learned potentials (NEPs) cooled 6 melts of about 117 atoms (starting temperature 3400 to 4000 K) at 7.5 to 31 K/ps, at the stated density. Of several coolings of each, the amorphous one of lowest energy was annealed by the learned potential PET-MAD. The amorphous ones were 5 from NEP89 and 1 from the NEP fitted to PBEsol. VASP, in r²SCAN+rVV10 without spin, then relaxed each glass's atoms at 0 K. Springs hindered gas molecules from forming while it was hot. The density is an input. So fast a quench leaves far more dangling bonds than a real film has, and the composition may really crystallise or unmix.", "cell": "Number 2 of 6. One cell's values scatter about the glass's.", "atoms_in_the_cell": {"H": 25, "N": 39, "Si": 54}, "structure": {"method": "A learned potential's quench, last relaxed in r²SCAN+rVV10 by our DFT code.", "cubic_cell_side_angstrom": 11.089, "positions_angstrom": {"H": [[4.48, 2.16, 2.08], [10.43, 10.24, 5.58], [1.09, 5.95, 7.72], [4.97, 8.14, 0.25], [3.86, 10.59, 7.31], [1.38, 9.79, 5.84], [2.75, 9.21, 8.94], [8.47, 6.31, 6.62], [10.02, 7.56, 5.06], [7.74, 2.63, 4.87], [3.54, 7.75, 2.68], [9.4, 7.86, 10.46], [10.56, 5.51, 6.13], [7.46, 7.03, 0.12], [9.74, 6.37, 0.95], [5.94, 3.68, 8.35], [5.15, 4.31, 1.35], [5.75, 8.59, 6.9], [5.96, 1.46, 3.8], [1.3, 1.05, 5.76], [6.37, 5.74, 1.76], [4.45, 5.32, 3.53], [7.87, 0.98, 4.4], [0.15, 4.93, 1.72], [10.2, 1.18, 1.69]], "N": [[2.24, 9.44, 1.1], [10.73, 1.57, 8.44], [5.82, 1.27, 9.18], [10.93, 4.31, 8.51], [1.76, 5.24, 3.75], [5.37, 9.66, 9.24], [8.41, 8.9, 6.62], [1.56, 3.91, 6.25], [8.59, 0.55, 6.81], [4.48, 7.15, 8.55], [5.74, 5.45, 10.17], [9.81, 3.14, 6.25], [10.01, 7.15, 8.39], [3.68, 9.11, 4.85], [7.19, 3.28, 0.12], [1.0, 8.17, 9.98], [1.64, 2.65, 10.13], [10.05, 3.02, 10.8], [4.17, 7.5, 0.21], [3.84, 3.6, 5.34], [3.86, 0.82, 5.12], [6.16, 1.85, 6.49], [2.69, 5.49, 10.05], [4.55, 10.55, 2.61], [8.65, 5.2, 9.78], [1.14, 8.07, 3.83], [3.32, 0.55, 9.63], [2.46, 1.08, 1.2], [0.7, 10.98, 10.44], [6.25, 10.38, 5.24], [3.77, 2.59, 7.65], [1.91, 2.45, 3.66], [1.94, 10.79, 3.54], [4.25, 3.16, 10.41], [2.45, 3.97, 1.35], [7.24, 7.43, 8.7], [10.54, 9.89, 8.16], [1.67, 6.72, 1.12], [8.23, 2.64, 8.59]], "Si": [[9.31, 3.98, 2.87], [6.22, 10.92, 10.1], [6.44, 7.04, 4.65], [7.49, 8.82, 1.67], [1.92, 6.73, 4.63], [4.24, 1.94, 9.21], [3.18, 4.12, 6.98], [9.42, 6.25, 2.4], [0.77, 9.42, 0.13], [1.54, 5.27, 2.01], [10.26, 5.71, 9.34], [9.36, 1.99, 7.45], [0.08, 2.9, 9.47], [5.2, 4.33, 4.37], [9.42, 8.95, 0.36], [5.62, 3.99, 11.07], [2.95, 7.87, 1.34], [5.95, 10.64, 1.44], [3.75, 6.5, 7.15], [7.45, 9.07, 5.13], [7.21, 0.71, 5.68], [2.02, 0.98, 10.62], [3.77, 10.23, 8.75], [7.58, 2.83, 1.8], [6.78, 5.12, 5.91], [2.87, 10.74, 2.07], [8.86, 9.78, 3.34], [1.73, 2.48, 1.93], [2.19, 1.02, 4.59], [2.16, 3.81, 4.64], [7.28, 6.26, 9.98], [10.55, 2.62, 1.4], [8.55, 10.93, 10.61], [1.98, 9.4, 4.55], [4.25, 6.36, 10.04], [9.54, 10.18, 6.76], [10.45, 7.98, 3.69], [10.49, 0.1, 9.32], [5.62, 2.6, 2.92], [4.69, 10.48, 4.45], [8.61, 3.79, 5.1], [4.48, 2.04, 6.14], [11.02, 4.27, 6.77], [8.53, 7.45, 7.55], [6.6, 2.39, 8.13], [4.17, 7.43, 5.02], [8.5, 3.5, 10.1], [0.19, 8.34, 8.42], [1.54, 7.12, 6.95], [2.73, 3.88, 10.74], [8.11, 0.53, 1.8], [7.15, 6.75, 2.51], [1.22, 6.5, 10.51], [5.78, 8.25, 8.33]]}}, "density": {"method": "It's an input.", "g_per_cm3": 2.54}, "pressure": {"method": "The static pressure at that density, in r²SCAN+rVV10 by our DFT code.", "known_error": "It was within 1.5 GPa of VASP's in 19 films. It depends on the quench, and isn't a prediction of a deposited film's stress.", "gpa": 1.3}, "thermal_conductivity": {"method": "Calculated by the harmonic theory of Allen and Feldman, in r²SCAN+rVV10 without spin, by our plane-wave PAW DFT code. That relaxed the cell's atoms again at its volume, to 0.003 eV/Å, and found its force constants by perturbation theory, at 500 eV and the k-point (¼, ¼, ¼). They were interpolated to 4×4×4 wavevectors, with the long-ranged forces of the Born charges. A mode's diffusivity sums its couplings to the others by the heat flux, and we gave that sum's delta function a Gaussian's standard deviation of 1.6 meV, which is four spacings of the lower half of the modes. The modes have Bose–Einstein statistics, and the structure is frozen at every temperature. Anharmonicity, the long free paths of sound waves, any electrons' heat and a film's interfaces are left out.", "known_error": "It failed its check, and can read far too low. For 17 films of silicon nitride, silicon and carbon at room temperature, it gave a median 0.7 of the measured value, and 0.4 to 1.0 for eight in ten. It told them apart no better than one constant does. Hydrogenated silicon came out at a third of the measured value, and a bulk diamond-like carbon at under a tenth. Three carbon films read 0.8 to 1.5 at room temperature, and 0.4 to 0.9 at 100 K.", "cautions": ["Some of these results are doubtful; see the notes after them."], "at_300_k_w_per_m_k": 0.995, "along_x_y_and_z_at_300_k_w_per_m_k": [1.02, 1.13, 0.834], "by_temperature_w_per_m_k": {"100 K": 0.433, "150 K": 0.648, "200 K": 0.802, "250 K": 0.913, "300 K": 0.995, "400 K": 1.1, "500 K": 1.17, "600 K": 1.21}, "notes_on_the_results": {"cautions": ["In this cell, halving or doubling the Gaussian changes the value at 100 K by 16%."]}}, "dielectric_response": {"method": "Perturbation theory in r²SCAN+rVV10 by our DFT code, on a shifted 2×2×2 mesh, with the ions' part from the harmonic modes at Γ. One soft mode can dominate that part in a cell.", "known_error": "These weren't checked against measurements, and defect levels in a quenched cell's gap can inflate them. In 16 cells the electronic constant was a median 7% above that of a method in VASP, and the static one 11%.", "electronic_dielectric_constant": 6.01, "static_dielectric_constant": 9.19, "mean_born_charges_e": {"H": -0.49, "N": -2.77, "Si": 2.23}}, "run_times": ["r²SCAN+rVV10 relaxation, perturbation theory with a field and Allen–Feldman sums in our DFT code (118 atoms): 804 s on 16 vCPUs (AMD EPYC)."]}